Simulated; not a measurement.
{"formula": "CoPO4", "space_group": "Pca2_1", "property": "magnetic ground state among collinear orders", "method": {"name": "r²SCAN+U (U = 2.3 eV on Co)", "program": "dft", "known_error": "On oxides and halides with a U in our tests, it told rightly whether a magnet has a net moment or is an antiferromagnet in 158 of 184, missed measured ordered moments by 0.3 μB on average, and gave an order to 10 of 11 that really have none. Its competing phases and elements may have used any of our builds. Put on one zero, their energies agreed within 0.13 meV per atom in nine of ten, but about one magnetic run in fifty ended in another state."}, "notes": ["The moments are spins alone, and a site's is that within a sphere whose radius is about 0.4 of its atom's shortest bond.", "A label such as Co1 counts that element's sites, in the structure's order.", "In our tests on oxides, the gap in r²SCAN with a U missed measured ones by 0.5 eV on average, and was about as often too wide as too narrow."], "caution": "Some of these results are doubtful; see the notes after them.", "structure": {"cell": {"a": 10.255, "b": 5.2, "c": 13.707}, "sites": [["Co", "4a", 0.0356, 0.0602, 0], ["Co", "4a", 0.2249, 0.5663, 0.2487], ["P", "4a", 0.0262, 0.4381, 0.624], ["P", "4a", 0.2151, 0.0699, 0.3769], ["O", "4a", 0.008, 0.1509, 0.6024], ["O", "4a", 0.0164, 0.4023, 0.0352], ["O", "4a", 0.0521, 0.4954, 0.2163], ["O", "4a", 0.0685, 0.0505, 0.3988], ["O", "4a", 0.1716, 0.4869, 0.6438], ["O", "4a", 0.2081, 0.9878, 0.968], ["O", "4a", 0.2565, 0.3457, 0.352], ["O", "4a", 0.2444, 0.9009, 0.2874]], "relaxed_in": "r²SCAN+U (U = 2.3 eV on Co)", "starting_structure": "a calculated one from the Materials Project"}, "values": {"magnetic_order": "ferrimagnetic", "kind_of_order_is_decided_in_this_method": true, "net_moment_μB_per_formula_unit": 0.0, "site_moments_μB": {"Co1": 2.91, "Co2": -2.9, "O1": 0.14, "O2": 0.11, "O3": -0.11, "O4": 0.14, "O5": -0.14, "O6": 0.11, "O7": -0.13, "O8": -0.13}, "list_of_orders": [{"order": "the ground state's order (spins opposed in all of the Co1–Co2 pairs at 4.69 Å, all at 4.72 Å and all at 4.77 Å)", "energy_meV_per_magnetic_atom": -18.0}, {"order": "spins opposed in all of the Co1–Co2 pairs at 4.69 Å, none at 4.72 Å and all at 4.77 Å", "energy_meV_per_magnetic_atom": -14.8}, {"order": "spins opposed in none of the Co1–Co2 pairs at 4.69 Å, none at 4.72 Å and all at 4.77 Å", "energy_meV_per_magnetic_atom": -14.2}, {"order": "spins opposed in 3/4 of the Co1–Co2 pairs at 4.69 Å, 3/4 at 4.72 Å and 3/4 at 4.77 Å", "energy_meV_per_magnetic_atom": -13.9}, {"order": "parallel spins", "energy_meV_per_magnetic_atom": 0}]}, "ground_state": {"method": "r²SCAN+U", "program": "dft", "energy_above_hull_meV_per_atom": 71}, "notes_on_the_results": {"notes": ["By their coarse meshes of k-points, the list's energies can be several meV off.", "Another structure of this formula, one from the Materials Project in space group Cmcm, lies 56 meV per atom below the crystal.", "Another structure of this formula, one from the Materials Project in space group Pnma, lies 49 meV per atom below the crystal.", "Its opposed Co moments are equal, as in an antiferromagnet, and it counts as ferrimagnetic only because no symmetry relates their sites. Spins are opposed in all of the Co1–Co2 pairs at 4.69 Å and in all at 4.72 Å.", "This is the lowest state found from 53 collinear starts. The list's distances and energies, per Co, are from rougher runs with fewer k-points, on the structure relaxed from parallel spins. With the full k-points, and relaxed only where that promised a gain, this state lies 18.0 meV per Co below parallel spins. Relaxing this order promised next to no gain, so its structure is the one to which the parallel start relaxed. The list leaves out further states, from −13.8 up.", "The electrons with a U may settle in several states, and this is the lowest that a search found in this cell."]}}